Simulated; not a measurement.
{"formula": "Er2S3", "space_group": "P2_1/m", "property": "relaxed structure and ground state", "method": {"name": "B3LYP", "program": "our DFT code", "in_general": "The crystal is relaxed with density functional theory in our DFT code, a plane-wave PAW code, using B3LYP, a hybrid functional that was fitted to molecules, with a fifth of exact exchange, with spin. DFT starts from a learned potential's guess (PET-MAD or PET-OMat) where that lies near the starting structure, and from the starting structure too where the guess goes far. A few collinear magnetic orders are tried wherever a moment survives, and the relaxation keeps the starting symmetry unless such an order lowers it. All this is at 0 K, for perfectly ordered crystals, without zero-point energy, spin–orbit coupling, a Hubbard U or long-range dispersion forces. Here r²SCAN relaxes each crystal first and searches its magnetic orders. B3LYP then relaxes it again on a coarser k-mesh, and its energy is corrected to the usual mesh by the change that r²SCAN shows between the two. In HSE06, where we tested it, that leaves an error of about 2 meV per atom in an insulator, and up to 20 in a metal. Where both functionals give a crystal no moments and a gap of over 0.15 eV, and r²SCAN shows that the coarser mesh displaces its structure, that is corrected in the same way.", "caveats": ["Holding 4f in the core can leave false steps in formation energy against La and Lu, which keep it in the valence. We haven't measured them in B3LYP. A frozen 4f shell overstates the lanthanides' contraction. In our r²SCAN tests against measured cells, insulators' volumes were typically 2% too large with Pr or Nd and 1 to 2% too small with Dy to Tm, against 0.5% too large with Y, La or Lu.", "Our PAW files hold the 4f electrons of Er in the core, as those of a trivalent ion, so its 4f moments and levels are left out unless a method treats that shell by name."]}, "notes": ["Er is calculated as trivalent, with its 4f electrons held in the core, so their moment and levels are left out. Its PAW file is pslibrary's, regenerated by Quantum ESPRESSO 7.5's atomic code with an added f projector that was set by agreement with VASP.", "Holding 4f in the core can leave false steps in formation energy against La and Lu, which keep it in the valence. We haven't measured them in B3LYP. A frozen 4f shell overstates the lanthanides' contraction. In our r²SCAN tests against measured cells, insulators' volumes were typically 2% too large with Pr or Nd and 1 to 2% too small with Dy to Tm, against 0.5% too large with Y, La or Lu."], "values": {"volume_Å3_per_atom": 24.07, "density_g_per_cm3": 5.94, "band_gap_eV": 2.89, "least_direct_gap_eV": 2.89, "magnetic_order_without_4f_moments": "none"}, "structure": {"cell": {"a": 10.175, "b": 4.039, "c": 17.77, "beta": 98.59}, "sites": [["Er", "2e", 0.0099, 0.25, 0.0993], ["Er", "2e", 0.3121, 0.25, 0.4807], ["Er", "2e", 0.3132, 0.25, 0.7796], ["Er", "2e", 0.3759, 0.25, 0.0706], ["Er", "2e", 0.672, 0.25, 0.7174], ["Er", "2e", 0.9519, 0.25, 0.386], ["S", "2e", 0.1333, 0.25, 0.9705], ["S", "2e", 0.1829, 0.25, 0.3213], ["S", "2e", 0.2279, 0.25, 0.6287], ["S", "2e", 0.4503, 0.25, 0.9247], ["S", "2e", 0.4905, 0.25, 0.2315], ["S", "2e", 0.5499, 0.25, 0.5754], ["S", "2e", 0.7935, 0.25, 0.8662], ["S", "2e", 0.8597, 0.25, 0.2157], ["S", "2e", 0.883, 0.25, 0.5307]], "relaxed_in": "B3LYP", "starting_structure": "a measured one from the Crystallography Open Database", "before_relaxation": {"space_group": "P2_1/m", "cell": {"a": 10.072, "b": 3.976, "c": 17.389, "beta": 98.66}, "sites": [["Er", "2e", 0.0132, 0.25, 0.1014], ["Er", "2e", 0.311, 0.25, 0.4794], ["Er", "2e", 0.313, 0.25, 0.7796], ["Er", "2e", 0.3755, 0.25, 0.07], ["Er", "2e", 0.6705, 0.25, 0.7188], ["Er", "2e", 0.9508, 0.25, 0.3849], ["S", "2e", 0.1331, 0.25, 0.9685], ["S", "2e", 0.1795, 0.25, 0.3171], ["S", "2e", 0.2321, 0.25, 0.6269], ["S", "2e", 0.4474, 0.25, 0.9244], ["S", "2e", 0.4925, 0.25, 0.2323], ["S", "2e", 0.5481, 0.25, 0.5762], ["S", "2e", 0.7892, 0.25, 0.8688], ["S", "2e", 0.863, 0.25, 0.2176], ["S", "2e", 0.8847, 0.25, 0.5335]]}}, "measured": ["Measured at an unlisted temperature: a = 10.072 Å, b = 3.976 Å, c = 17.389 Å and β = 98.66° (Journal of Alloys and Compounds 323, 91, 2001; COD 1526828). The relaxed volume is 4.9% larger. In the measured cell, the relaxed fractional coordinates put every atom within 0.08 Å of its measured place."], "notes_on_the_results": {"notes": ["Relaxed Er₂S₃: space group P2_1/m, 30 atoms in the primitive cell, 24.07 Å³ per atom, 5.94 g/cm³", "Neighbours: Er1 and Er3 have 6 S at 2.68 to 2.87 Å [ErS₆ octahedron, angles 78 to 107°]. Er2 and Er6 have 7 S at 2.71 to 3.03 Å. Er4 has 7 S at 2.68 to 2.98 Å. Er5 has 6 S at 2.64 to 2.84 Å [ErS₆ octahedron, angles 84 to 99°]. S1, S2 and S3 have 4 Er at 2.65 to 2.94 Å. S4 and S6 have 4 Er at 2.64 to 2.81 Å. S5 and S7 have 5 Er at 2.75 to 2.98 Å. S8 has 4 Er (2 at 2.69, 1 at 2.75 and 1 at 3.03 Å). S9 has 5 Er (1 at 2.76, 2 at 2.82 and 2 at 2.89 Å). The shortest Er–Er distance is 3.80 Å.", "Formation energy: −2.377 eV per atom, from hcp Er (space group P6_3/mmc) and orthorhombic S₈ (space group Fddd).", "Magnetism: no moments. Er's 4f moment is left out, since its 4f electrons are held in the core.", "r²SCAN had relaxed the crystal to 23.08 Å³ per atom.", "Band gap (B3LYP): 2.89 eV, direct, at Γ. On this structure r²SCAN's gap is 1.94 eV, and direct."]}, "run_times": {"this_calculation": ["The learned potential PET-OMat, first guess at the structure, which DFT may not use (30 atoms): 8 s on 4 vCPUs (Intel Xeon).", "Our DFT code, r²SCAN single point, 3 runs (30 atoms): from 12 s (60 k-points) to 28 s (16 k-points, spin-polarised) on 16 vCPUs (AMD EPYC), summing to 56 s.", "Our DFT code, r²SCAN single point (30 atoms, 10 k-points): 14 s on 4 vCPUs (AMD EPYC).", "Our DFT code, r²SCAN relaxation (30 atoms, 16 k-points, 6 steps): 23 s on 16 vCPUs (AMD EPYC).", "Our DFT code, B3LYP relaxation (30 atoms, 10 k-points, 6 steps): 8.1 min on 32 vCPUs (AMD EPYC).", "Our DFT code, r²SCAN single point with band energies, 2 runs (30 atoms, 16 k-points): 7 s (bands at 5 k-points) and 16 s (bands at 52 k-points) on 16 vCPUs (AMD EPYC).", "Our DFT code, B3LYP single point (30 atoms, 18 k-points): 3.4 min on 32 vCPUs (Intel Xeon).", "Together these used 6.6 vCPU-hours."]}}